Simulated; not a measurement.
{"title": "As₄(g) → As₄*, on GaAs(001)-β2(2×4)", "sort": "adsorption of a growth species", "process": "epitaxy on GaAs from the vapour, or its doping, pretreatment or contamination", "equation": "As₄(g) → As₄*", "surface": "GaAs(001)-β2(2×4): two As dimers on top and one in a trench. It is clean. In the equation, * marks a group on the surface.", "molecules": ["tetraarsenic"], "series": [{"series": "adsorption of a growth species, as the reaction changes (crystal: GaAs; face: (001)-β2(2×4); cover: none)", "what_changes": "the reaction", "here": "As₄(g) → As₄*"}, {"series": "adsorption of a growth species, as the face changes (reaction: As₄(g) → As₄*; crystal: GaAs; cover: none)", "what_changes": "the face", "here": "(001)-β2(2×4)"}, {"series": "adsorption of a growth species, as the crystal changes (reaction: As₄(g) → As₄*; face: (001)-β2(2×4); cover: none)", "what_changes": "the crystal", "here": "GaAs"}], "method": {"slab": "The slab has 7 atomic layers, and was built at the bulk's r²SCAN+rVV10 lattice constants. Its lowest two layers are held, as is the underside's ending of H on three dangling bonds in four. The top's reconstruction and cover were chosen, and weren't tested against others. For this record DFT relaxed all but the 56 held atoms of the slab's 124 (Ga₄₄As₅₆H₂₄), in a periodic cell of 15.97 by 15.97 Å at 90° (2.55 nm²) that is 27.5 Å high.", "dft": "Plane-wave PAW DFT in our DFT code, with a cutoff of 510 eV (around which the plane waves fade out), the single k-point (0.25, 0.25), Gaussian smearing of 0.02 eV and a dipole correction. Each gas is one molecule in a box, at the same cutoff. Structures were converged on r²SCAN+rVV10's own forces, to 0.03 eV/Å unless a doubt says otherwise, by our optimiser, in which a learned potential only chooses the next point. Each energy is then a single point with a search for lower electronic states, magnetic ones included. The values in HSE06-D3(BJ), rev-vdW-DF2, RPBE and ωB97M-V are such single points on r²SCAN+rVV10's structures, and not those methods' own minima or saddles. RPBE has no dispersion term, so can put a state that dispersion binds, as it does a large adsorbed molecule, far too high.", "search": "Where a state's sites or forms were searched, that was done with the potential PET-MAD (PET-MAD-S 1.6, learned from r²SCAN without spin), with D3(BJ) added. DFT relaxed the lowest few, and its lowest is given, passing over any that were seen to have split or swapped atoms. A lower form may exist."}, "known_errors": ["This sort of step hasn't been checked against measurements. Where 17 of our saddles' energies from the gas were set against experiments, mostly for small molecules on silicon and metals, r²SCAN+rVV10 was off by 0.38 eV on average (70% of their mean size), and too low in 16. On the same structures the error was 0.30 eV (55%) in rev-vdW-DF2, 0.28 eV (51%) in RPBE.", "On our structures, mostly of non-metals, VASP's single points repeated 133 of r²SCAN+rVV10's barriers to 0.008 eV on average (1% of their mean size), and 159 reaction energies to 0.012 eV (1%). A finer k-mesh moved such values by under 0.01 eV on average (under 1%), and by 0.17 eV at most.", "Energies are electronic ones, extrapolated to no smearing, with no zero-point, thermal or entropy terms and no spin–orbit coupling. They hold for this slab and coverage, and the slab's size wasn't varied for this case."], "values": [{"quantity": "adsorption energy", "definition": "The energy with the molecule in the lowest place that was found, less that of the surface and the molecule apart, so it's negative where it binds. No path from the gas was calculated.", "eV": {"r²SCAN+rVV10": -0.9, "HSE06-D3(BJ)": -1.42, "rev-vdW-DF2": -0.85, "RPBE": 0.1, "ωB97M-V": -0.85}, "agreement": "The slab's 4 methods with dispersion agree on the sign, and span 0.57 eV, or 63% of r²SCAN+rVV10's value. RPBE, without dispersion, has the opposite sign to r²SCAN+rVV10."}], "states": {"about": "All of these are r²SCAN+rVV10's, unless a key names another method. An atom's number is its place in the cell, and a bonded neighbour is any atom within about 1.3 times the sum of the covalent radii, which at a saddle can be a mere contact. Bader's charges are left out where their basins were doubtful, and on a slab with covalent bonds between like atoms, where their signs can mislead. Löwdin's are on another scale, and are too positive by the electrons that their orbitals miss, as their mean shows. A slab's gap and edges are those of the whole thin slab at its k-points, surface states and underside included, so they aren't the material's own. Those points omit Γ, so they can overstate even the slab's gap, and serve only to compare states. Where a molecule has no bound empty level, its LUMO is a state of its box. The dipole is the whole cell's, and is positive where its positive end is on top.", "each": [{"state": "the surface", "formula": "Ga₄₄As₅₆H₂₄", "forms_relaxed_by_dft": 1, "loewdin_charges_e": {"mean of all atoms": 0.03}, "gap_eV": {"r²SCAN+rVV10": 1.58, "HSE06-D3(BJ)": 2.01}, "band_edges_from_the_vacuum_eV": {"r²SCAN+rVV10": {"highest_filled": -5.35, "lowest_empty": -3.77}, "HSE06-D3(BJ)": {"highest_filled": -5.57, "lowest_empty": -3.55}}, "dipole_e_Å": -0.85}, {"state": "As₄ in the gas", "formula": "As₄", "bonded_neighbours_Å": {"As1": "As2 2.42, As4 2.42, As3 2.42", "As2": "As1 2.42, As3 2.42, As4 2.42"}, "loewdin_charges_e": {"As1": 0.07, "As2": 0.07, "mean of all atoms": 0.07}, "homo_lumo_gap_eV": {"r²SCAN+rVV10": 4.6, "HSE06-D3(BJ)": 5.15}}, {"state": "As₄ on the surface", "formula": "Ga₄₄As₆₀H₂₄", "forms_relaxed_by_dft": 7, "bonded_neighbours_Å": {"As125": "As128 2.41, As127 2.42, As126 2.56, Ga14 2.89", "As126": "As127 2.42, As128 2.43, As125 2.56, Ga14 2.90"}, "loewdin_charges_e": {"As125": 0.15, "As126": 0.17, "mean of all atoms": 0.03}, "gap_eV": {"r²SCAN+rVV10": 1.59, "HSE06-D3(BJ)": 2.02}, "band_edges_from_the_vacuum_eV": {"r²SCAN+rVV10": {"highest_filled": -5.2, "lowest_empty": -3.62}, "HSE06-D3(BJ)": {"highest_filled": -5.42, "lowest_empty": -3.39}}, "dipole_e_Å": -0.64, "positions_Å": "Ga14 9.75 6.12 14.00; As125 11.32 5.02 16.16; As126 12.48 6.79 14.73; As127 13.71 4.97 15.74; As128 12.69 6.74 17.15"}]}, "run_times": ["relaxations with the learned potential PET-MAD and D3(BJ) (128 atoms): 241 s on 8 vCPUs (Intel Xeon).", "r²SCAN+rVV10 relaxation in our DFT code, with the learned potential PET-MAD choosing the steps, 8 runs (124 to 128 atoms): 143 to 1,080 s each on 16 vCPUs (AMD EPYC, Intel Xeon).", "r²SCAN+rVV10 single point in our DFT code, with a search for lower electronic states, 8 runs (124 to 128 atoms): 258 to 879 s each on 16 vCPUs (AMD EPYC, AMD EPYC 9755, Intel Xeon).", "rev-vdW-DF2 single point in our DFT code, with a search for lower electronic states, 2 runs (124 to 128 atoms): 396 to 519 s each on 16 vCPUs (Intel Xeon).", "RPBE single point in our DFT code, with a search for lower electronic states, 2 runs (124 to 128 atoms): 328 to 332 s each on 16 vCPUs (Intel Xeon).", "a run of our DFT code that needed more memory, 4 runs (124 to 128 atoms): 561 to 1,314 s each on 16 vCPUs (AMD EPYC, AMD EPYC 9755, Intel Xeon).", "HSE06-D3(BJ) single point in our DFT code, with a search for lower electronic states, 2 runs (124 to 128 atoms): 826 to 1,673 s each on 32 vCPUs (AMD EPYC 9755, Intel Xeon).", "ωB97M-V single point in our DFT code, with a search for lower electronic states, 2 runs (124 to 128 atoms): 2,641 to 4,731 s each on 32 vCPUs (AMD EPYC 9755, Intel Xeon).", "r²SCAN+rVV10 relaxation of a molecule in our DFT code, with the learned potential PET-MAD choosing the steps (4 atoms): 13 s on 8 vCPUs (AMD EPYC).", "r²SCAN+rVV10 single point of a molecule in our DFT code, with a search for lower electronic states (4 atoms): 14 s on 8 vCPUs (AMD EPYC).", "rev-vdW-DF2 single point of a molecule in our DFT code, with a search for lower electronic states (4 atoms): 10 s on 8 vCPUs (AMD EPYC).", "RPBE single point of a molecule in our DFT code, with a search for lower electronic states (4 atoms): 6 s on 8 vCPUs (AMD EPYC).", "HSE06-D3(BJ) single point of a molecule in our DFT code, with a search for lower electronic states (4 atoms): 14 s on 8 vCPUs (AMD EPYC).", "ωB97M-V single point of a molecule in our DFT code, with a search for lower electronic states (4 atoms): 32 s on 8 vCPUs (AMD EPYC)."]}